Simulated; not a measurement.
{"series": "H atoms through sheets with two chalcogen vacancies, one in each face and as close as they can be", "what_changes": "the sheet", "about": "These values are gathered from the members' own records, and the series may have further members that aren't given here. A pair of members is compared in the methods that have both. The methods disagree on it if two put it in opposite orders, each by more than any stated margin, and it's otherwise too close to tell if one is within that margin. Signs are counted likewise. A percentage is null where the mean size is within the margin. Agreement between methods doesn't show that they're right.", "quantities": [{"quantity": "the barrier for one neutral atom to pass through, from where it lands on the upper face (0 where it falls into the opening; a low one can hide a deep trap, as it leaves out the energy to get away), in eV", "methods_and_checks": ["Plane-wave PAW DFT in VASP 6.6.1, on a neutral, free-standing sheet. r²SCAN+rVV10 (in TaS₂ and NbS₂, rev-vdW-DF2) relaxed the minima and paths, which the learned potential PET-MAD-S 1.6 proposed, and the other functionals are single points at its structures. Energies are static, with no zero-point terms. This kind missed its only measured barrier: r²SCAN+rVV10 gives 4.2 eV for H through flat graphene, four times the 1.0 eV that one lab infers for it (Sun et al., arXiv:1912.09220), perhaps of another process. H's binding to graphene is within 3% of a value inferred from its lifetime on graphite, and Si's bond in graphene's vacancy within 4% of its imaged length. Six of seven observed sites or moments are right. The exception is H on h-BN, which is seen on B in a thin film, and here rests unbonded. Nothing is checked for the chalcogenides, or for a barrier at a defect. The search can miss a lower path or minimum. Two random cases that were searched again, harder and from another seed, gave the same within 1 meV, which is too few to say how often. The cell's size is still untested for atoms. The other functionals are at the main one's lattice constant, so part of their spread is strain. In graphene and h-BN, RPBE gains about 0.8 eV for each Å by which the sheet's bonds lengthen in all, which can be most of a low barrier, and rev-vdW-DF2 a third of that. "], "members": [{"member": "monolayer 1H-MoS₂", "note": "In r²SCAN+rVV10 the top lies 2.4 eV under the free atom, so the barrier and any rate are only those of moving between two bound sites, and not of getting free. In r²SCAN+rVV10 the opening holds the atom 2.0 eV more tightly than the perfect sheet's face does, so getting away costs more than passing.", "r²SCAN+rVV10": 0.35, "HSE06+D3(BJ)": 0.35, "rev-vdW-DF2": 0.34, "RPBE+D3(0)": 0.37}, {"member": "monolayer 1H-WSe₂", "note": "In r²SCAN+rVV10 the top lies 2.0 eV under the free atom, so the barrier and any rate are only those of moving between two bound sites, and not of getting free. In r²SCAN+rVV10 the opening holds the atom 2.1 eV more tightly than the perfect sheet's face does, so getting away costs more than passing.", "r²SCAN+rVV10": 0.5, "HSE06+D3(BJ)": 0.51, "rev-vdW-DF2": 0.5, "RPBE+D3(0)": 0.55}, {"member": "monolayer 1H-WS₂", "note": "In r²SCAN+rVV10 the top lies 1.9 eV under the free atom, so the barrier and any rate are only those of moving between two bound sites, and not of getting free. In r²SCAN+rVV10 the opening holds the atom 2.1 eV more tightly than the perfect sheet's face does, so getting away costs more than passing.", "r²SCAN+rVV10": 0.58, "HSE06+D3(BJ)": 0.58, "rev-vdW-DF2": 0.56, "RPBE+D3(0)": 0.59}], "agreement": {"margin": 0.1, "all methods": {"on_each_member's_sign": {"agree": 3, "disagree": 0}, "on_each_pair's_order": {"agree": 2, "disagree": 0, "too_close_to_tell": 1}}, "HSE06+D3(BJ) against r²SCAN+rVV10": {"on_each_member's_sign": {"agree": 3, "disagree": 0}, "on_each_pair's_order": {"agree": 2, "disagree": 0, "too_close_to_tell": 1}, "mean_difference": 0.00333, "mean_absolute_difference_as_percent_of_the_mean_size": 0.7, "mean_absolute_difference_in_changes_between_members_as_percent_of_their_mean_size": 4.3}, "rev-vdW-DF2 against r²SCAN+rVV10": {"on_each_member's_sign": {"agree": 3, "disagree": 0}, "on_each_pair's_order": {"agree": 2, "disagree": 0, "too_close_to_tell": 1}, "mean_difference": -0.01, "mean_absolute_difference_as_percent_of_the_mean_size": 2.1, "mean_absolute_difference_in_changes_between_members_as_percent_of_their_mean_size": 8.7}, "RPBE+D3(0) against r²SCAN+rVV10": {"on_each_member's_sign": {"agree": 3, "disagree": 0}, "on_each_pair's_order": {"agree": 2, "disagree": 0, "too_close_to_tell": 1}, "mean_difference": 0.0267, "mean_absolute_difference_as_percent_of_the_mean_size": 5.6, "mean_absolute_difference_in_changes_between_members_as_percent_of_their_mean_size": 17.4}}}, {"quantity": "the atom's binding energy in the deepest minimum that was found at the opening with the sheet's atoms in their places, from the free atom (positive where it binds), in eV", "methods_and_checks": ["Plane-wave PAW DFT in VASP 6.6.1, on a neutral, free-standing sheet. r²SCAN+rVV10 (in TaS₂ and NbS₂, rev-vdW-DF2) relaxed the minima and paths, which the learned potential PET-MAD-S 1.6 proposed, and the other functionals are single points at its structures. Energies are static, with no zero-point terms. This kind missed its only measured barrier: r²SCAN+rVV10 gives 4.2 eV for H through flat graphene, four times the 1.0 eV that one lab infers for it (Sun et al., arXiv:1912.09220), perhaps of another process. H's binding to graphene is within 3% of a value inferred from its lifetime on graphite, and Si's bond in graphene's vacancy within 4% of its imaged length. Six of seven observed sites or moments are right. The exception is H on h-BN, which is seen on B in a thin film, and here rests unbonded. Nothing is checked for the chalcogenides, or for a barrier at a defect. The search can miss a lower path or minimum. Two random cases that were searched again, harder and from another seed, gave the same within 1 meV, which is too few to say how often. The cell's size is still untested for atoms. The other functionals are at the main one's lattice constant, so part of their spread is strain. In graphene and h-BN, RPBE gains about 0.8 eV for each Å by which the sheet's bonds lengthen in all, which can be most of a low barrier, and rev-vdW-DF2 a third of that. "], "members": [{"member": "monolayer 1H-MoS₂", "r²SCAN+rVV10": 2.79, "HSE06+D3(BJ)": 2.94, "rev-vdW-DF2": 2.75, "RPBE+D3(0)": 2.58}, {"member": "monolayer 1H-WSe₂", "r²SCAN+rVV10": 2.53, "HSE06+D3(BJ)": 2.6, "rev-vdW-DF2": 2.51, "RPBE+D3(0)": 2.35}, {"member": "monolayer 1H-WS₂", "r²SCAN+rVV10": 2.52, "HSE06+D3(BJ)": 2.6, "rev-vdW-DF2": 2.51, "RPBE+D3(0)": 2.37}], "agreement": {"margin": 0.1, "all methods": {"on_each_member's_sign": {"agree": 3, "disagree": 0}, "on_each_pair's_order": {"agree": 2, "disagree": 0, "too_close_to_tell": 1}}, "HSE06+D3(BJ) against r²SCAN+rVV10": {"on_each_member's_sign": {"agree": 3, "disagree": 0}, "on_each_pair's_order": {"agree": 2, "disagree": 0, "too_close_to_tell": 1}, "mean_difference": 0.1, "mean_absolute_difference_as_percent_of_the_mean_size": 3.8, "mean_absolute_difference_in_changes_between_members_as_percent_of_their_mean_size": 29.6}, "rev-vdW-DF2 against r²SCAN+rVV10": {"on_each_member's_sign": {"agree": 3, "disagree": 0}, "on_each_pair's_order": {"agree": 2, "disagree": 0, "too_close_to_tell": 1}, "mean_difference": -0.0233, "mean_absolute_difference_as_percent_of_the_mean_size": 0.9, "mean_absolute_difference_in_changes_between_members_as_percent_of_their_mean_size": 11.1}, "RPBE+D3(0) against r²SCAN+rVV10": {"on_each_member's_sign": {"agree": 3, "disagree": 0}, "on_each_pair's_order": {"agree": 2, "disagree": 0, "too_close_to_tell": 1}, "mean_difference": -0.18, "mean_absolute_difference_as_percent_of_the_mean_size": 6.9, "mean_absolute_difference_in_changes_between_members_as_percent_of_their_mean_size": 22.2}}}]}